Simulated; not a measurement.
{"formula": "InPO4", "space_group": "Cmcm", "property": "point defect", "of": {"defect": "F on O's site", "site": ["O", "8f", 0, 0.2537, 0.0609]}, "method": {"name": "DD-RSH-CAM supercell at one k-point, with the atoms held where r²SCAN left them after a search in PBEsol, and corrected for its size", "program": "VASP 6.6.1, with our DFT code for the band gap and the permittivities, and pydefect 0.10.1 for the correction", "known_error": "Seventeen donors' levels were 0.19 eV from measured ones on average, but the six deeper than 0.1 eV were 0.4 off and the worst 1.7."}, "notes": ["VASP then ran DD-RSH-CAM on four of the defect's structures and on the perfect cell, with the atoms held. Those are the states that were stable in r²SCAN or might become so, and the hybrid hasn't tested any other charge. The valence-band top is the perfect cell's highest level, moved by r²SCAN's step from its k-point to the true top, and the gap of 6.6 eV is DD-RSH-CAM's by our DFT code. DD-RSH-CAM's share of exact exchange falls from 100% at short range to 33% at long range, which is the inverse of the crystal's electronic permittivity, and is half way between at 0.3 Å.", "Only the nearest neighbours are listed, so longer bonds may be left out.", "In our tests on nine oxides of Zn, Cd or main-group metals, DD-RSH-CAM's gap was always wider than the measured one, by 0.7 eV on average. So this gap may be too wide, and levels may lie nearer one edge or both than is given.", "The remaining notes are on the crystal's structure and ground state.", "The gap in r²SCAN is typically 20 to 30% too narrow, by our tests."], "caution": "Some of these results are doubtful; see the notes after them.", "structure": {"cell": {"a": 5.334, "b": 8.029, "c": 6.813}, "sites": [["In", "4a", 0, 0, 0], ["P", "4c", 0, 0.3528, 0.25], ["O", "8f", 0, 0.2537, 0.0609], ["O", "8g", 0.239, 0.4666, 0.25]], "relaxed_in": "r²SCAN", "starting_structure": "a measured one from the Crystallography Open Database"}, "values": {"host_band_gap_eV": 6.62, "stable_charges": [1, 0, -1], "further_charges_may_be_stable": true, "transition_levels": [{"charges": "+1/0", "above_valence_band_eV": 5.82, "below_conduction_band_eV": 0.8}, {"charges": "0/-1", "above_valence_band_eV": 6.17, "below_conduction_band_eV": 0.46}]}, "ground_state": {"method": "r²SCAN", "program": "our DFT code", "energy_above_hull_meV_per_atom": 0, "magnetic_order": "none"}, "notes_on_the_results": {"notes": ["Charges from +1 to −1 were calculated, in a supercell of 96 atoms whose images lie 10.7 Å apart. There, at one mean-value k-point, away from Γ, VASP relaxed 13 defect structures with PBEsol, and then, with r²SCAN, the best at each charge that the defect held. A relaxation stops, often at its first step in the second functional, once it is predicted to gain under 4 meV more in the first or 8 meV in the second, and that gain is counted. One that runs out of steps may have up to 50 meV left. The size correction (after Kumagai and Oba) uses a static permittivity of 6.1 to 11.8 by axis. Of two sites it is on the one that is lowest at a charge of +1, by 0.43 eV in PBEsol. Its other charges were started only there, and on another site its levels may differ.", "As the Fermi level rises through the gap, the defect's charge goes from +1 to 0, then −1. (+1/0) lies 5.82 eV above the valence-band top and 0.80 eV below the conduction-band bottom. (0/−1) lies 6.17 eV above the valence-band top and 0.46 eV below the conduction-band bottom.", "Counting from the valence-band top, the study from r²SCAN's energies, in HSE06's gap of 4.5 eV, has (+1/0) at 3.64 eV. That puts (+1/0) 0.82 eV below HSE06's conduction-band bottom. That study's energy at a charge of 0 isn't plain r²SCAN's, whose self-interaction tends to spread a carrier. The trapped electron's energy is taken from its orbital, as calculated in the same structure without that carrier.", "At a charge of +1, it has 1 P at 1.60 Å, where O had 1 P at 1.51 Å and 1 In at 2.08 Å (of which 1 In is now 2.34 Å away). At a charge of 0, with one unpaired electron and 63% of the atoms' spin on one In, it has 1 P at 1.56 Å, where O had 1 P at 1.51 Å and 1 In at 2.08 Å (of which 1 In is now 2.60 Å away), and lies 0.3 Å off the site. At a charge of −1, it has 1 In at 2.09 Å, where O had 1 P at 1.51 Å and 1 In at 2.08 Å (of which 1 P is now 2.71 Å away), and lies 1.3 Å off the site.", "At a charge of 0, DD-RSH-CAM leaves a force of 1.4 eV/Å, net of any in the perfect cell, on an atom, so that state might gain up to some tenths of an eV by relaxing. With self-interaction taken out, the study in r²SCAN traps an electron 0.82 eV from the conduction-band bottom, at a charge of 0. Methods can differ by half an eV or more on such a carrier, even on one structure.", "No starting structure put a second electron into the first one's distortion, so a state with two may lie lower than any here, which would deepen its level or add one."]}, "run_times": {"this_property": ["Our DFT code, r²SCAN DFPT permittivity and Born charges with their ground state (12 atoms, 60 k-points, further k-points of its own for the field's response): 13 s on 16 vCPUs (AMD EPYC).", "Our DFT code, RPA@r²SCAN dielectric matrix at one q-point with its ground state (12 atoms, 4 k-points, 1,310 empty bands, 150 eV screening cutoff): 22 s on 16 vCPUs (AMD EPYC).", "Our DFT code, DD-RSH-CAM single point (12 atoms, 48 k-points): 19 s on 16 vCPUs (Intel Xeon).", "Our DFT code, DD-RSH-CAM's screened stand-in single point with band energies (12 atoms, 48 k-points, bands at 1 k-point): 28 s on 16 vCPUs (AMD EPYC).", "Our DFT code, r²SCAN single point (12 atoms, 60 k-points): 4 s on 4 vCPUs (AMD EPYC).", "Our DFT code, HSE06 single point with band energies (12 atoms, 48 k-points, bands at 1 k-point): 19 s on 16 vCPUs (AMD EPYC).", "Our DFT code, r²SCAN single point with band energies (12 atoms, 180 k-points, bands at 4 k-points): 6 s on 4 vCPUs (AMD EPYC).", "Our DFT code, r²SCAN DFPT Γ-point phonons, permittivity and Born charges with their ground state (12 atoms, 60 k-points, further k-points of its own for the field's response): 15 s on 16 vCPUs (AMD EPYC).", "pydefect, finite-size charge corrections, 17 runs: 2 to 5 s each on 4 vCPUs (AMD EPYC), summing to 46 s.", "Its runs, timed or not, include those on the perfect crystal, and the semilocal search for the defect's structures."]}}